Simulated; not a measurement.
{"formula": "CdSiAs2", "space_group": "I-42d", "property": "point defect", "of": {"defect": "P on Si's site"}, "method": {"name": "HSE06 supercell at one k-point, with the atoms held where r²SCAN left them after a search in PBEsol, and corrected for its size", "program": "VASP 6.6.1, with our DFT code for the band gap and the permittivities, our DFT code for the step to the valence-band top, and pydefect 0.10.1 for the correction", "known_error": "Twenty donors' levels were 0.13 eV from measured ones on average, but the eight deeper than 0.1 eV were 0.3 off and the worst 1.2. Any check of this hybrid's levels against measurement, here or in the notes, used r²SCAN's step from the supercell's highest filled level to the valence-band top. None was repeated with the hybrid's own step, which is used here. That step is calculated in our DFT code, and is taken to be the same in VASP."}, "notes": ["Charges from +1 to −3 were calculated, in a supercell of 48 atoms whose images lie 10.8 Å apart. There, at one mean-value k-point, away from Γ, VASP relaxed 18 defect structures with PBEsol, and then, with r²SCAN, the best at each charge that the defect held. A relaxation stops, often at its first step in the second functional, once it is predicted to gain under 4 meV more in the first or 8 meV in the second, and that gain is counted. One that runs out of steps may have up to 50 meV left. The size correction (after Kumagai and Oba) uses a static permittivity of 13.5 to 14.1 by axis.", "Only the nearest neighbours are listed, so longer bonds may be left out."], "values": {"host_band_gap_eV": 1.43, "stable_charges": [1, -1], "further_charges_may_be_stable": true, "transition_levels": [{"charges": "+1/-1", "above_valence_band_eV": 1.24, "below_conduction_band_eV": 0.19}]}, "structure": {"cell": {"a": 5.918, "c": 10.937}, "sites": [["Cd", "4a", 0, 0, 0], ["Si", "4b", 0, 0, 0.5], ["As", "8d", 0.2905, 0.25, 0.125]], "relaxed_in": "r²SCAN", "starting_structure": "a calculated one from the Materials Project"}, "ground_state": {"method": "r²SCAN", "program": "our DFT code", "energy_above_hull_meV_per_atom": 0, "magnetic_order": "none"}, "notes_on_the_results": {"notes": ["VASP then ran HSE06 on four of the defect's structures and on the perfect cell, with the atoms held. Those are the states that were stable in r²SCAN or might become so, and the hybrid hasn't tested any other charge. The valence-band top is the perfect cell's highest level, moved by HSE06's own step from its k-point to the true top, and the gap of 1.4 eV is HSE06's by our DFT code. The step from the perfect cell's highest filled level to the valence-band top is 0.41 eV, by two HSE06 runs in our DFT code on r²SCAN's structures: the perfect supercell at its one k-point, and the crystal's own cell on a k-mesh. Having only one k-point shifts that level, usually downwards through the exact exchange, and counting the step from it cancels that error.", "As the Fermi level rises through the gap, the defect's charge goes from +1 to −1. (+1/−1) lies 1.24 eV above the valence-band top and 0.19 eV below the conduction-band bottom. It takes more than one electron at once, but there the charge 0 lies 0.09 eV higher, so near that a negative U isn't shown.", "Counting from the valence-band top, the study from r²SCAN's energies, in the same gap, has (+1/−1) at 1.18 eV.", "At a charge of +1, it has 4 As at 2.35 Å, where Si had 4 As at 2.37 Å. At a charge of −1, it has 3 As at 2.32 to 2.37 Å, where Si had 4 As at 2.37 Å, and lies 1.4 Å off the site.", "The remaining notes are on the crystal's structure and ground state.", "At its size, the gap in r²SCAN is typically 20 to 40% too narrow, by our tests, and can be under half the real one."]}, "run_times": {"this_property": ["Our DFT code, r²SCAN single point (8 atoms, 75 k-points): 4 s on 4 vCPUs (AMD EPYC).", "Our DFT code, HSE06 single point with band energies (8 atoms, 75 k-points, bands at 4 k-points): 55 s on 16 vCPUs (Intel Xeon).", "Our DFT code, r²SCAN single point with band energies (8 atoms, 5×5×5 k-mesh, bands at 4 k-points): 9 s on 4 vCPUs (AMD EPYC).", "Our DFT code, r²SCAN DFPT Γ-point phonons, permittivity and Born charges with their ground state (8 atoms, 147 k-points, 147-point k-mesh for the density and further k-points of its own for the field's response): 3.1 min on 4 vCPUs (Intel Xeon 6975P-C).", "pydefect, finite-size charge corrections, 22 runs: 2 to 3 s each on 4 vCPUs, summing to 47 s.", "Our DFT code, HSE06 single point of the perfect supercell for the step to the valence-band top (48 atoms, 1 k-point): 12 s on 16 vCPUs (Intel Xeon).", "Our DFT code, HSE06 single point with band edges for the step to the valence-band top (8 atoms, 125 k-points): 12 s on 16 vCPUs (Intel Xeon).", "Its runs, timed or not, include those on the perfect crystal, and the semilocal search for the defect's structures."]}}